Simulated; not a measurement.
{"formula": "ZnGeP2", "space_group": "I-42d", "property": "the gap and the moments in a hybrid functional", "method": {"name": "a hybrid functional, starting from the crystal as relaxed in r²SCAN", "program": "dft", "settings": {"hybrid": "r2SCANh"}, "run_in": "r²SCANh", "as_run": ["The DFT code calculated the crystal as relaxed in r²SCAN, with no atom moved, in r²SCANh, which has 10% exact exchange at every range, with the rest of exchange and correlation from r²SCAN."], "in_general": "Bands and any moments are made self-consistent in the hybrid from the ground state's magnetic order, with atoms held and without spin–orbit coupling. The less a crystal screens, the more exact exchange it needs. In our tests against 125 nonmagnetic solids' measured gaps, HSE06 was mostly nearer where PBE0 gave under 5 eV, which averaged 0.5 too wide. PBE0 was nearer above. Beyond 6.5 eV both fell short. The DFT code gives the levels and the moments, and our own scripts find the band edges among them."}, "notes": ["The DFT code calculated the crystal as relaxed in r²SCAN, with no atom moved, in r²SCANh, which has 10% exact exchange at every range, with the rest of exchange and correlation from r²SCAN."], "structure": {"cell": {"a": 5.447, "c": 10.73}, "sites": [["Zn", "4a", 0, 0, 0], ["Ge", "4b", 0, 0, 0.5], ["P", "8d", 0.2542, 0.25, 0.125]], "relaxed_in": "r²SCAN", "starting_structure": "a measured one from the Crystallography Open Database"}, "values": {"band_gap_by_r²SCANh_in_eV": 1.91}, "notes_on_the_results": {"notes": ["Band gap (r²SCANh): 1.91 eV, indirect, from Γ to a point near k = (0.14, 0, 1). The least direct gap is 2.10 eV, at Γ. r²SCAN's own gap is 1.43 eV, and its least direct gap is 1.63 eV. Here k is in the reciprocal axes of the conventional cell."]}, "run_times": {"this_calculation": ["r²SCANh single point with band energies (8 atoms, 5×5×5 k-mesh, bands at 4 k-points): 41 s on 16 vCPUs (AMD EPYC)."]}}